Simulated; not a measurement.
{"formula": "Bi3AsSe3", "space_group": "P2_1/m", "property": "refractive index and optical absorption", "method": {"name": "r²SCAN+rVV10 by independent particles, moved to HSE06's gap, without excitons, local fields, phonons or spin–orbit coupling", "program": "dft", "known_error": "In our test on PbTe, whose gap spin–orbit coupling nearly closes, this method falsely made it a solar cell of 28% efficiency."}, "notes": ["If p, d or f levels of Bi form a band edge, spin–orbit coupling mixes them, which can shrink the spread between polarisations.", "The onsets share the error of HSE06's gap. In our tests on 56 compounds of Tl, Pb or Bi, HSE06 without spin–orbit coupling missed the measured gap by 0.5 eV on average, and was usually too wide.", "Coordinates of k are in the reciprocal axes of the conventional cell.", "The remaining notes are on the crystal's structure and ground state.", "Without spin–orbit coupling, the gap in r²SCAN+rVV10 of a compound of Pb, Bi or Po can be far wider than the real one, as it is in PbTe and Bi₂Te₃.", "With spin–orbit coupling a gap in r²SCAN+rVV10 is usually too narrow, so it needn't be nearer the real one than the gap without."], "caution": "Some of these results are doubtful; see the notes after them.", "values": {"refractive_index_at_long_wavelengths": 5.45, "electronic_permittivity": 29.7, "refractive_index_at_589_nm": 4.01, "refractive_index_at_589_nm_by_polarisation": {"at 17° from a": 4.07, "along b": 3.79, "at 13° from c": 4.17}, "birefringence_at_long_wavelengths": 0.443, "birefringence_at_589_nm": 0.377, "abbe_number": null, "onset_of_direct_absorption_at_1_per_μm_eV": 0.82, "onset_above_band_gap_eV": 0.14, "onset_of_direct_absorption_at_10_per_μm_eV": 1.1, "direct_absorption_at_589_nm_per_μm": 99, "efficiency_of_an_ideal_solar_cell_0.5_μm_thick_by_direct_absorption_percent": 20.7}, "structure": {"cell": {"a": 8.431, "b": 4.177, "c": 11.841, "beta": 93.71}, "sites": [["Bi", "2e", 0.1283, 0.25, 0.3645], ["Bi", "2e", 0.1584, 0.25, 0.881], ["Bi", "2e", 0.6295, 0.25, 0.3508], ["As", "2e", 0.1361, 0.25, 0.6317], ["Se", "2e", 0.0947, 0.25, 0.1315], ["Se", "2e", 0.6019, 0.25, 0.1188], ["Se", "2e", 0.6404, 0.25, 0.6198]], "relaxed_in": "r²SCAN+rVV10", "starting_structure": "a calculated one from the Alexandria database"}, "ground_state": {"method": "r²SCAN+rVV10", "program": "dft", "energy_above_hull_meV_per_atom": 59, "magnetic_order": "none"}, "notes_on_the_results": {"notes": ["Spin–orbit coupling takes much of HSE06's gap, so this spectrum, which lacks it, may be far from the real one.", "Every transition is moved up by 0.12 eV, which makes the least direct gap 0.71 eV, as in HSE06. The band gap in HSE06 is 0.68 eV, and without phonons nothing is absorbed between the two.", "The transition across r²SCAN+rVV10's least direct gap, at a point near k = (0.08, 0, −0.09), is allowed: its Kane energy 2|p|²/m is 1.29 eV, as a mean over polarisations.", "Some polarisation reaches 1 per μm at 0.74 eV, and at 1.07 eV all of them do, a spread of 0.34 eV. The first polarisation lies perpendicular to the bc plane and the last at 17° from c, 73° apart.", "Up to 8 eV, the mean ε₂, smoothed, has a peak of 55 at 1.6 eV.", "Light of 589 nm lies above the direct gap, so the index there is the real part of a complex one, which we haven't tested and which can change fast with the wavelength. The mean index doesn't rise from 656 nm to 486, where it is 4.96 and 2.78, so it has no Abbe number.", "Sunlight (AM1.5G) offers 61.1 mA/cm² above the band gap of 0.68 eV, of which a film 500 nm thick on a mirror, with no reflection at its front, absorbs 55.6. With only the radiative loss of a perfect absorber with that gap, a film's efficiency would be 20.7%.", "Spin–orbit coupling, which is left out, leaves little or no band gap, and may move the onsets too. A solar cell's efficiency could be far from this one."]}, "run_times": {"this_property": ["HSE06 single point with band energies (14 atoms, 48 k-points, bands at 8 k-points): 51 s on 32 vCPUs (AMD EPYC).", "r²SCAN+rVV10 single point with independent-particle optics, 2 runs (14 atoms, 84 k-points): 24 s (1 k-point for the optics, 23 empty bands) and 8.1 min (74 empty bands) on 16 vCPUs (AMD EPYC).", "Together these used 2.7 vCPU-hours."]}}